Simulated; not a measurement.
{"formula": "PdCrO2", "space_group": "R-3m", "property": "plasma frequency and Fermi velocity", "method": {"name": "r²SCAN+U (U = 1 eV on Cr)", "program": "The DFT code and BoltzTraP2 26.3.1", "known_error": "In our tests on 28 metals, its plasma frequencies missed the measured ones by 13% in the median and were mostly too high, most of all in the magnets Fe and FeSn, at 1.7 and 2.6 times the measured."}, "notes": ["BoltzTraP2 interpolated the bands from 2360 irreducible k-points. The sums over the Fermi surface are at 300 K, without spin–orbit coupling. The plasma frequency is Drude's, unscreened. All electrons are taken to have one mean free path λ, which isn't calculated. Correlations that make electrons heavier are left out.", "These figures depend on the U, and this method can leave a real Mott insulator metallic.", "These are the figures of the magnetic order that is given, and can change much with that order.", "The remaining notes are on the crystal's structure and ground state.", "A non-collinear magnetic order, of which none was calculated, may be lower.", "r²SCAN+U can choose the wrong magnetic order, or give one to a crystal that really has none."], "caution": "The crystal's structure or ground state is in some doubt; see the notes after the results.", "structure": {"cell": {"a": 2.929, "c": 18.145}, "sites": [["Pd", "3a", 0, 0, 0], ["Cr", "3b", 0, 0, 0.5], ["O", "6c", 0, 0, 0.1106]], "relaxed_in": "r²SCAN+U (U = 1 eV on Cr)", "starting_structure": "a calculated one from the Materials Project"}, "values": {"plasma_frequency_eV": 3.55, "rms_fermi_velocity_1e5_m_per_s": 6.69, "resistivity_times_mean_free_path_1e-16_ohm_m2": 26.5, "lowest_plasma_frequency_eV": 0.6, "highest_plasma_frequency_eV": 4.33, "resistivity_times_mean_free_path_along_best_axis_1e-16_ohm_m2": 17.9, "resistivity_times_mean_free_path_along_worst_axis_1e-16_ohm_m2": 824}, "measured": ["Measured: plasma energy 4.34 eV (single crystal, in the basal plane, 295 K, spectroscopic ellipsometry)."], "ground_state": {"method": "r²SCAN+U", "program": "dft", "energy_above_hull_meV_per_atom": 0, "magnetic_order": "antiferromagnetic"}, "notes_on_the_results": {"notes": ["The plasma frequency is 4.33 eV in the ab plane and 0.60 along c, with a root mean square of 3.55.", "The resistivity times λ is 17.9 × 10⁻¹⁶ Ω m² in the ab plane and 824 along c, with a harmonic mean of 26.5.", "The remaining notes are on the crystal's structure and ground state.", "In its magnetic order, a distortion strains the crystal by up to 0.4% and shifts atoms by up to 0.02 Å, which is averaged out in the structure that is given.", "The crystal comes out as a metal with its U, which suits insulators: a U favours moments, and an order of charges or orbitals that would open a gap can be missed."]}, "run_times": {"this_property": ["r²SCAN+U single point with band energies, 12 runs (16 atoms, 1,568 k-points, spin-polarised): from 2.1 min (bands at 126 k-points) to 3.5 min (bands at 344 k-points) on 16 vCPUs (AMD EPYC), summing to 34 min.", "BoltzTraP2, band interpolation and Boltzmann transport, 4 runs (16 atoms, 8 bands): from 9 s (126 irreducible k-points) to 39 s (2,360 irreducible k-points) on 4 vCPUs (Intel Xeon), summing to 72 s.", "Together these used 9.2 vCPU-hours."]}}